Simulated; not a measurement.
{"formula": "Sr4Al6O12Te", "space_group": "I-43m", "property": "Seebeck coefficient against doping and temperature", "of": {"carriers": "electrons"}, "method": {"name": "Boltzmann equation at a constant relaxation time, on HSE06's bands with spin–orbit coupling, as our own script fitted them to its levels and r²SCAN's", "program": "The DFT code and BoltzTraP2 26.3.1"}, "notes": ["BoltzTraP2 interpolated the bands from 32 k-points that symmetry leaves distinct, and misses further points near the edges by about 1 meV.", "Each mass is that of one parabolic band with as many electrons and the same conductivity or Seebeck coefficient.", "While one sign of carrier conducts, the coefficient depends on how the relaxation time changes with energy, and not on its length. The second set of values has scattering in proportion to the density of states, which in doped crystals missed measurements by more, nearly always falling short, and sometimes had the wrong sign.", "The highest power factor is sought among the dopings of 10¹⁷ to 10²¹ per cm³ that give the coefficient the carriers' own sign, and leave the Fermi level within 0.5 eV of the gap.", "Doping only moves the Fermi level in the static crystal's bands, which is crude at 10²¹ per cm³. Phonon drag and polarons are left out, and whether the crystal can be so doped or so heated isn't calculated.", "The remaining notes are on the crystal's structure and ground state.", "The gap in r²SCAN is typically 20 to 30% too narrow, by our tests.", "With spin–orbit coupling a gap in r²SCAN is usually too narrow, so it needn't be nearer the real one than the gap without."], "caution": "Some of these results are doubtful; see the notes after them.", "values": {"net_doping_per_cm3": [1e+18, 1e+19, 1e+20, 1e+21], "seebeck_coefficient_microvolt_per_K": {"300 K": [-369, -182, -54, null], "600 K": [-459, -265, -101, null], "900 K": [-513, -317, -139, null]}, "seebeck_coefficient_with_scattering_by_density_of_states_microvolt_per_K": {"300 K": [-320, -141, -32, null], "600 K": [-409, -218, -66, null], "900 K": [-461, -266, -96, null]}, "conductivity_over_relaxation_time_1e18_per_ohm_m_s": {"300 K": [0.073, 0.72, 6.7, null], "600 K": [0.07, 0.7, 6.6, null], "900 K": [0.068, 0.68, 6.4, null]}, "fermi_level_above_the_conduction_band_bottom_eV": {"300 K": [-0.04, 0.03, 0.2, null], "600 K": [-0.15, -0.02, 0.18, null], "900 K": [-0.27, -0.08, 0.16, null]}, "conductivity_mass_in_electron_masses": {"300 K": [0.39, 0.39, 0.42, null], "600 K": [0.4, 0.4, 0.43, null], "900 K": [0.41, 0.42, 0.44, null]}, "seebeck_mass_in_electron_masses": {"300 K": [0.38, 0.38, 0.39, null], "600 K": [0.38, 0.38, 0.39, null], "900 K": [0.39, 0.39, 0.4, null]}, "highest_power_factor_over_relaxation_time_1e10_W_per_m_K2_s": {"300 K": 2.5, "600 K": 7.0, "900 K": 13}, "doping_at_that_power_factor_per_cm3": {"300 K": 2e+19, "600 K": 6e+19, "900 K": 1e+20}, "seebeck_coefficient_at_that_power_factor_microvolt_per_K": {"300 K": -131, "600 K": -136, "900 K": -137}, "gap_of_these_bands_eV": 3.55}, "structure": {"cell": {"a": 9.393}, "sites": [["Sr", "8c", 0.2075, 0.2075, 0.2075], ["Al", "12d", 0.25, 0.5, 0], ["O", "24g", 0.1564, 0.1564, 0.4653], ["Te", "2a", 0, 0, 0]], "relaxed_in": "r²SCAN", "starting_structure": "a calculated one from the Materials Project"}, "ground_state": {"method": "r²SCAN", "program": "dft", "energy_above_hull_meV_per_atom": 0, "magnetic_order": "none"}, "notes_on_the_results": {"notes": ["The bands are r²SCAN's, corrected by a fit to HSE06's own levels at 33 k-points. Near the edges the fit misses a point that is left out of it by about 1 meV, on average.", "The bands have a gap of 3.55 eV, against a gap of 3.10 eV in r²SCAN with spin–orbit coupling.", "Within 0.3 eV of their bottom, the conduction bands have minima at Γ (one valley).", "A null Seebeck coefficient at one doping is where the Fermi level would lie over 0.5 eV beyond the gap, which wasn't calculated."], "on_the_method": {"known_error": "In our only tests with gaps over 1 eV in r²SCAN, on three oxides and TiCoSb, whose gaps reach 2.2 eV, it fell short of all 14 measured coefficients, typically by a third."}}, "run_times": {"this_property": ["r²SCAN+SOC single point with band energies, 4 runs (23 atoms, 3×3×3 k-mesh): from 16 s (bands at 3 k-points) to 53 s (bands at 38 k-points) on 16 vCPUs (AMD EPYC), summing to 1.9 min.", "Gaussian-process model of a hybrid's correction to the bands, 3 runs: 1 s each on 4 vCPUs (AMD EPYC), summing to 3 s.", "HSE06+SOC single point with band energies, 2 runs (23 atoms, 2×2×2 k-mesh, light settings): 7.3 min (bands at 12 k-points) and 13 min (bands at 18 k-points) on 16 vCPUs (AMD EPYC).", "BoltzTraP2, band interpolation and Boltzmann transport (23 atoms, 8 bands, 32 irreducible k-points): 3 s on 4 vCPUs (AMD EPYC).", "BoltzTraP2, band interpolation and search for valleys (23 atoms, 8 bands, 32 irreducible k-points): 2 s on 4 vCPUs (AMD EPYC).", "Together these used 5.9 vCPU-hours."]}}